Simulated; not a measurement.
{"fragment": "SiH3SiH2SiH2", "formula": "Si3H7", "covered_by": "Cl*, 14 in the cell, or 8.9 a nm²", "face": "IrSi(011)", "about": "Part of a network of reactions for the thermal atomic layer deposition of IrSi on itself. The slab was cut from the crystal at rev-vdW-DF2's lattice (a = 5.556, b = 3.295, c = 6.265 Å), and is 7.4 Å thick, with its lowest 50% of atoms held and Si outermost. In rev-vdW-DF2 it had the lowest surface energy, by only 1 to 3%, of 38 endings of 9 low-index faces that aren't polar, each in its smallest cell, at chemical potentials midway between those of the film's equilibria with its two neighbouring solids. In rev-vdW-DF2's tests of this slab with Cl, CO and an adatom, a finer k-mesh than the energies' moved an energy of adsorption by up to 0.03 eV (1.6%), and more held layers by 0.07 eV (4.1%), where the percentages are of those energies' mean size.", "method": "Plane-wave PAW DFT in our DFT code. rev-vdW-DF2 made the structures and vibrations, from starts that learned potentials proposed, and r²SCAN+rVV10, optB88-vdW and RPBE are single points on those structures. optB88-vdW is close kin to rev-vdW-DF2, so their agreement shows little. RPBE has no dispersion, so it binds large fragments too weakly, to the slab and to each other. A star marks what is adsorbed. Energies are electronic, with no zero-point energy unless they say so. PET-MAD ran with D3 dispersion. The slab is Ir48Si48, with its lowest 48 atoms held, in a cell of 1.57 nm² by 27.5 Å, with a dipole correction. Its k-mesh is 2×2 shifted for structures and 2×2 shifted for energies, which are extrapolated from a Gaussian smearing of 0.2 eV. Each energy had a search for lower electronic states. rev-vdW-DF2's also tested for a magnet, and the other methods have spin only where it found one. In a bond or a structure the slab's atoms are marked (s) and the layer's (l), and z is from the slab's highest atom under the layer alone. Atoms count as bonded within 1.22 times the sum of their covalent radii plus 0.1 Å, and hollows of different stacking aren't told apart. Wavenumbers are with the slab held still, so by the reduced mass the stretch of a bond to one of its atoms is too low, by up to about half where that atom is much the lighter. The layer is held still too, so the stretch of a heavy atom's bond to one of its light atoms can be several times too low. The layer's copies are spectators, and whatever the equation names is added to them. Every structure has that same count, which stay whole on the slab but are arranged anew, and its energy is taken against the layer alone, as its own search arranged it, which needn't be the lowest way. What is added can squeeze the spectators into the rest of a small cell, which can cost more than on a wide face at this coverage. Only a metal atom that is added, bare or in a complex, may bond to spectators, and not if one of its ligands is their like. Any other bond to one counts as another species, and so as another step. Whether such a layer would form, or last at a process's temperature, isn't tested here.", "the_layer_alone_in_rev-vdW-DF2": {"copies_by_their_bonds": {"Cl to 1 Si": 8, "Cl to 2 Ir": 6}}, "known_errors": ["Against 9 binding energies of H, O and small molecules on Ru, Rh and Ir, derived from measurements, the mean absolute error was 0.33 eV (29% of the mean size) in rev-vdW-DF2, 0.49 (43%) in r²SCAN+rVV10, 0.33 (29%) in optB88-vdW and 0.29 (25%) in RPBE. In rev-vdW-DF2, all of them were too strong. RPBE's error is mostly that of NH₃ and two alkanes, which it binds too weakly or not at all. In rev-vdW-DF2, 7 differences between them of over 0.2 eV (0.61 on average) were 25% off, and 100% had the right sign. So rev-vdW-DF2 missed our pass mark (0.2 eV and 25%, with differences under 50% off and 85% right in sign). Trends between faces are barely tested. No measured case had a halogen, a precursor or a large ligand, or was on Mo or a compound.", "That check is of clean faces. Among spectators only two values were checked, water's binding among O on Ru and CO's barrier to burning among O on Rh (with 0.44 of a layer, against the measured 0.5), and the mean absolute error was 0.18 eV (20% of the mean size) in rev-vdW-DF2, 0.33 (37%) in r²SCAN+rVV10, 0.18 (21%) in optB88-vdW and 0.27 (30%) in RPBE. These are too few for a pass.", "A lower arrangement may exist. A fragment that is no step's reactant has seldom had such a start.", "Of 161 random states and tops on covered faces, a search twice as long from another seed found one lower by over 0.1 eV for 29 (18%), by 1.12 eV at most, and only a higher one for 25. It found one for 1 of the 2 that had none.", "In 14 random cases with no spin in the narrower cells, VASP's r²SCAN+rVV10 gave the saddles' heights over their two ends within 0.008 eV of this program's on average (1.0% of their mean size), and 0.04 eV at worst."], "search": "The learned potential PET-MAD relaxed 64 starts, and then 32 changes to the lowest. Some were set aside, as it bonded to a spectator (17 starts); a spectator rose out of contact with the slab (3 starts); it broke up (2 starts); one of the slab's atoms left its site (1 start). Another learned potential relaxed the lowest again. DFT relaxed 4 of the proposed structures.", "reaction": "3 SiH4(g) → SiH3SiH2SiH2* + 2.5 H2(g)", "its_energy_eV": {"covered": {"rev-vdW-DF2": -0.99, "r²SCAN+rVV10": -1.14, "optB88-vdW": -0.84, "RPBE": 0.59, "range": "1.73 eV, 194% of their mean size (0.30 eV without RPBE)", "signs": "differ, but only by RPBE's"}, "clean": {"rev-vdW-DF2": -2.2, "r²SCAN+rVV10": -2.51, "optB88-vdW": -2.0, "RPBE": -0.97}}, "rise_from_the_clean_face_eV": {"rev-vdW-DF2": 1.2, "r²SCAN+rVV10": 1.37, "optB88-vdW": 1.15, "RPBE": 1.56, "range": "0.41 eV, 31% of their mean size (0.22 eV without RPBE)", "signs": "agree"}, "in_rev-vdW-DF2": {"bonded": "Si to 2 Ir; H to 1 Ir", "bonded_on_the_clean_face": "Si to 2 Ir; Si to 1 Ir and 1 Si; H to 1 Si", "bonds_to_the_slab_Å": {"Si1–Ir(s)": [2.39, 2.56], "H2–Ir(s)": [1.71]}, "own_bonds_Å": {"Si1–H2": 1.75, "Si1–H3": 1.48, "Si1–Si4": 2.37, "Si4–H5": 1.49, "Si4–H6": 1.5, "Si4–Si7": 2.35, "Si7–H8": 1.49, "Si7–H9": 1.5, "Si7–H10": 1.49}, "bader_charge_e": 0.66, "bader_charges_e": {"Si1": 1.38, "Si4": 1.38, "Si7": 2.0}, "work_function_eV": {"the_layer_alone": 5.97, "with_it": 5.76}, "wavenumbers_cm-1": "47 70 106 121 165 168 233 258 370 400 451 471 484 513 649 657 685 777 841 893 918 918 1009 1675 2116 2145 2158 2169 2174 2244", "to_the_nearest_spectators_Å": ["H3–Cl(l) 2.34", "H2–Cl(l) 2.75", "Si4–Cl(l) 3.16"], "structure_Å": "Si1 0.00 0.00 1.17; H2 0.70 -1.57 0.84; H3 1.01 0.98 1.62; Si4 -0.42 -0.89 3.33; H5 -1.27 -2.10 3.47; H6 0.99 -1.27 3.67; Si7 -1.01 0.79 4.86; H8 -0.07 1.94 4.74; H9 -0.87 0.20 6.23; H10 -2.41 1.26 4.67; Ir(s) -0.90 0.66 -0.95; Ir(s) 1.21 -1.20 -0.75; Cl(l) 2.26 2.84 0.94; Cl(l) 2.24 -3.53 2.00; Cl(l) -3.24 -0.36 2.00"}, "doubts": ["Some of these results are doubtful; see the notes after them."], "notes_on_the_results": {"doubts": ["In rev-vdW-DF2 1 of 4 starts of SiH3SiH2SiH2* on the clean face didn't stay as they were. The lowest of those became SiH2SiH2* + SiH3*, 0.82 eV below the given state, which may be short-lived."]}, "run_times": ["a search for a fragment's layers with the learned potential PET-MAD (120 atoms): 4,595 s on 16 vCPUs (AMD EPYC).", "anneals by molecular dynamics, and relaxations with a learned potential, and not DFT (110 atoms): 106 s on one shared H100.", "relaxations with a learned potential, and not DFT, 2 runs (110 to 120 atoms): 1 to 2 s each on one shared H100.", "rev-vdW-DF2 relaxation of a slab in our DFT code, 9 runs (110 to 120 atoms): 93 to 405 s each on 16 vCPUs (AMD EPYC, Intel Xeon).", "rev-vdW-DF2 single point on a slab in our DFT code, with a search for lower electronic states, 4 runs (110 to 120 atoms): 35 to 901 s each on 16 vCPUs (AMD EPYC, Intel Xeon).", "a search for a fragment's poses with the learned potential PET-MAD (106 atoms): 821 s on 16 vCPUs (Intel Xeon).", "a search for a fragment's poses among spectators with the learned potential PET-MAD (120 atoms): 518 s on 16 vCPUs (AMD EPYC).", "r²SCAN+rVV10 single point on a slab in our DFT code, with a search for lower electronic states, 2 runs (110 to 120 atoms): 380 to 416 s each on 16 vCPUs (Intel Xeon).", "optB88-vdW single point on a slab in our DFT code, with a search for lower electronic states, 2 runs (110 to 120 atoms): 38 to 83 s each on 16 vCPUs (AMD EPYC, Intel Xeon).", "RPBE single point on a slab in our DFT code, with a search for lower electronic states, 2 runs (110 to 120 atoms): 28 to 34 s each on 16 vCPUs (AMD EPYC).", "rev-vdW-DF2 force constants of an adsorbate by finite differences in our DFT code, 2 runs (120 atoms): 600 to 754 s each on 16 vCPUs (AMD EPYC, Intel Xeon)."]}